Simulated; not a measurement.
{"formula": "Zr5Si3", "space_group": "P6_3/mcm", "property": "the elastic constants, and the bulk, shear and Young's moduli, in HSE06", "method": {"name": "small strains in HSE06, starting from the crystal as relaxed in HSE06", "program": "dft", "run_in": "HSE06", "as_run": ["The DFT code strained the relaxed crystal in HSE06. Its stresses are corrected for a coarse k-mesh by runs of r²SCAN. r²SCAN has next to no gap there, so a second coarse mesh checks that correction."], "in_general": "The crystal is relaxed in HSE06, with D3 dispersion if its ground state is in HSE06+D3 or has layers, chains or molecules, and strained slightly along each independent direction, in its magnetic order. Each cell's atoms are relaxed on a coarse k-mesh, and r²SCAN's change of stress on a fine one corrects for that, except in magnetic, correlated or nearly gapless insulators. The moduli are Hill's means at 0 K. The DFT code relaxes the crystal and each strained cell's atoms, and gives the stresses. Our own scripts combine them and fit the constants."}, "values": {"bulk_modulus_in_HSE06_in_GPa": 139, "shear_modulus_in_HSE06_in_GPa": 95, "Young's_modulus_in_HSE06_in_GPa": 231}, "structure": {"cell": {"a": 7.971, "c": 5.549}, "sites": [["Zr", "4d", "1/3", "2/3", 0], ["Zr", "6g", 0.2544, 0, 0.25], ["Si", "6g", 0.611, 0, 0.25]], "relaxed_in": "HSE06", "starting_structure": "a measured one from the Crystallography Open Database"}, "notes_on_the_results": {"notes": ["The DFT code strained the relaxed crystal in HSE06. Its stresses are corrected for a coarse k-mesh by runs of r²SCAN. r²SCAN has next to no gap there, so a second coarse mesh checks that correction.", "Elastic constants in GPa (atoms relaxed under strains of about 2%, x along a and y in the plane of a and b): C₁₁ = 282, C₁₂ = 94.7, C₁₃ = 59.5, C₃₃ = 261, C₄₄ = 88.6.", "A polycrystal, by Hill's mean: bulk modulus 139 GPa, shear modulus 94.7 GPa, Young's modulus 231 GPa, Poisson's ratio 0.22.", "With 80 k-points on the coarse mesh in place of 36, the bulk and shear moduli are 139 and 95.5 GPa, and single strains' stiffnesses move by up to 2%.", "Held at HSE06's lattice and not its own, and with its atoms relaxed, r²SCAN gives a bulk modulus of 139 GPa and a shear modulus of 90.8 GPa."], "on_the_method": {"caveats": ["With 80 k-points on the coarse mesh in place of 36, the bulk and shear moduli are 139 and 95.5 GPa, and single strains' stiffnesses move by up to 2%."]}}, "run_times": {"this_calculation": ["r²SCAN relaxation in a fixed cell for the elastic constants, 5 runs (16 atoms, 704 k-points): from 28 s to 87 s (both of those: 4 steps) on 16 vCPUs (AMD EPYC), summing to 4.4 min.", "HSE06 relaxation in a fixed cell for the elastic constants, 4 runs (16 atoms, 36 k-points): from 1.8 min (4 steps) to 8.0 min (5 steps) on 16 vCPUs (AMD EPYC), summing to 18 min.", "r²SCAN single point for the elastic constants, 8 runs (16 atoms): from 6 s (80 k-points) to 13 s (36 k-points) on 4 vCPUs (AMD EPYC), summing to 81 s.", "r²SCAN single point for the elastic constants, 4 runs (16 atoms, 704 k-points): 6 to 41 s each on 16 vCPUs, summing to 84 s.", "HSE06 single point for the elastic constants, 3 runs (16 atoms, 80 k-points): 1.8 to 3.4 min each on 16 vCPUs, summing to 7.2 min.", "HSE06 single point for the elastic constants (16 atoms, 80 k-points): 2.9 min on 32 vCPUs (AMD EPYC).", "Together these used 9.8 vCPU-hours."]}}